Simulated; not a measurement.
{"formula": "Mg4Pd5Au4", "space_group": "I4/m", "property": "plasma frequency and Fermi velocity", "method": {"name": "r²SCAN", "program": "The DFT code and BoltzTraP2 26.3.1", "known_error": "In our tests on 28 metals, its plasma frequencies missed the measured ones by 13% in the median and were mostly too high, most of all in the magnets Fe and FeSn, at 1.7 and 2.6 times the measured."}, "notes": ["BoltzTraP2 interpolated the bands from 2895 irreducible k-points. The sums over the Fermi surface are at 300 K, without spin–orbit coupling. The plasma frequency is Drude's, unscreened. All electrons are taken to have one mean free path λ, which isn't calculated. Correlations that make electrons heavier are left out."], "values": {"plasma_frequency_eV": 5.22, "rms_fermi_velocity_1e5_m_per_s": 7.13, "resistivity_times_mean_free_path_1e-16_ohm_m2": 13.8, "lowest_plasma_frequency_eV": 5.07, "highest_plasma_frequency_eV": 5.51, "resistivity_times_mean_free_path_along_best_axis_1e-16_ohm_m2": 12.1, "resistivity_times_mean_free_path_along_worst_axis_1e-16_ohm_m2": 14.7}, "structure": {"cell": {"a": 10.175, "c": 4.057}, "sites": [["Mg", "8h", 0.1353, 0.2242, 0], ["Pd", "2a", 0, 0, 0], ["Pd", "8h", 0.3111, 0.4484, 0], ["Au", "8h", 0.0904, 0.619, 0]], "relaxed_in": "r²SCAN", "starting_structure": "a calculated one from the Alexandria database"}, "ground_state": {"method": "r²SCAN", "program": "dft", "energy_above_hull_meV_per_atom": 56, "magnetic_order": "none"}, "notes_on_the_results": {"notes": ["The plasma frequency is 5.07 eV in the ab plane and 5.51 along c, with a root mean square of 5.22. On their own k-mesh, these sums have 0.33 states per eV and atom at the Fermi level.", "The resistivity times λ is 14.7 × 10⁻¹⁶ Ω m² in the ab plane and 12.1 along c, with a harmonic mean of 13.8."]}, "run_times": {"this_property": ["r²SCAN single point with band energies, 13 runs (13 atoms, 320 k-points): from 12 s (bands at 56 k-points) to 39 s (bands at 320 k-points) on 16 vCPUs (Intel Xeon), summing to 5.8 min.", "BoltzTraP2, band interpolation and Boltzmann transport, 5 runs (13 atoms, 5 bands): from 8 s (56 irreducible k-points) to 79 s (2,895 irreducible k-points) on 4 vCPUs (AMD EPYC), summing to 2.0 min.", "Together these used 1.7 vCPU-hours."]}}